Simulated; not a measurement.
{"formula": "AgZnAlF6", "space_group": "P-31c", "property": "point defect", "of": {"defect": "Ag on Zn's site"}, "method": {"name": "r²SCAN supercell at one k-point, searched from several starting structures in PBEsol, corrected for its size, and set against HSE06's band edges", "program": "VASP 6.6.1, with our DFT code for the band edges and the permittivity, and pydefect 0.10.1 for the correction"}, "notes": ["Charges from +1 to −3 were calculated, in a supercell of 72 atoms whose images lie 10.2 Å apart. There, at one mean-value k-point, away from Γ, VASP relaxed 22 defect structures with PBEsol, and then, with r²SCAN, the best at each charge that the defect held. A relaxation stops, often at its first step in the second functional, once it is predicted to gain under 4 meV more in the first or 8 meV in the second, and that gain is counted. One that runs out of steps may have up to 50 meV left. The size correction (after Kumagai and Oba) uses a static permittivity of 5.9 to 6.0 by axis.", "Only the nearest neighbours are listed, so longer bonds may be left out.", "The remaining notes are on the crystal's structure and ground state.", "r²SCAN puts Cu's and Ag's filled d levels too high, so such a compound's gap is typically 1 to 2 eV too narrow, and can close."], "caution": "Some of these results are doubtful; see the notes after them.", "structure": {"cell": {"a": 5.159, "c": 10.248}, "sites": [["Ag", "2b", 0, 0, 0], ["Zn", "2c", "1/3", "2/3", 0.25], ["Al", "2d", "2/3", "1/3", 0.25], ["F", "12i", 0.0313, 0.3894, 0.6501]], "relaxed_in": "r²SCAN", "starting_structure": "a calculated one from the Alexandria database"}, "values": {"stable_charges": null, "transition_levels": null, "formation_energy_with_fermi_level_at_valence_band_top_eV": null, "formation_energy_with_fermi_level_in_mid_gap_eV": null}, "ground_state": {"method": "r²SCAN", "program": "our DFT code", "energy_above_hull_meV_per_atom": 32, "magnetic_order": "none"}, "notes_on_the_results": {"notes": ["The band edges are HSE06's, by our DFT code, 4.6 eV apart. Aligned by the mean electrostatic potential, HSE06's valence-band top lies 1.14 eV below r²SCAN's, and its conduction-band bottom 0.56 eV above r²SCAN's, whose gap is 2.94 eV with the supercell's settings. Unless it is said below, a deep level stays put while those edges move, so its depth changes by that edge's shift.", "The defect's levels aren't settled, since at a charge of −3 the whole cell rearranged. Started from the same rearrangement, the perfect supercell gains nothing that matters in PBEsol, so the rearrangement is the defect's own, and reaches too far for this cell.", "The study goes on without counting those runs of the defect, so none of the numbers below is settled. As the Fermi level rises through the gap, the defect's charge goes from 0 to −1. (0/−1) lies 1.57 eV above the valence-band top and 3.08 eV below the conduction-band bottom.", "At a charge of −1, it has 6 F at 2.28 to 2.58 Å, where Zn had 6 F at 2.03 Å, and lies 1.0 Å off the site. At a charge of 0, with one unpaired electron and 43% of the atoms' spin on one Ag, it has 6 F at 2.14 to 2.30 Å, where Zn had 6 F at 2.03 Å.", "Formation energy, not settled: −0.35 eV with the Fermi level in mid-gap (0.40 eV at the valence-band top and −2.68 eV at the conduction-band bottom), under the conditions of growth that favour the defect most, with chemical potentials, counted from the elements at 0 K, of −0.89 eV for Ag and −4.68 eV for Zn, in equilibrium with solid ZnF₂ from the Materials Project and solid AgF₂ from the Materials Project. Under the conditions that favour it least, it costs 0.79 eV more. Where the energy is below zero, the defect would form until it had moved the Fermi level. These energies put the crystal 32 meV per atom above its competing phases of other formulas, so it is taken as level with them, which narrows the chemical potentials' range or fixes them.", "At a charge of 0 the defect can capture an electron from the conduction-band bottom, which frees 3.08 eV. Its luminescence isn't settled, since its levels aren't, so these numbers are only for information. The atoms then move, by 13.0 amu^½ Å in mass-weighted distance, and give 1.24 eV to phonons, so the emission peaks at 1.84 eV. Of that relaxation, 0.48 eV is the correction for the cell's size, mostly for the ions' polarisation beyond it. The motion and its forces are only those within the cell. By the forces that set off that motion, the phonons' mean energy is 42 meV, and so the Huang–Rhys factor is 30. That makes the band 0.54 eV wide at half its height in the cold, and 0.66 eV at 300 K. The two states' parabolas cross 0.68 eV up, which is the classical barrier to capture without light. Any error in HSE06's gap passes into these energies.", "At a charge of −3 at least one starting structure didn't settle, or rearranged the whole cell, and is left out. Where Ag has a partly filled d or f shell, its levels are less sure, since r²SCAN misplaces such a shell.", "These further numbers aren't settled. Another state at a charge of −3 isn't counted, since the whole cell rearranged. If it is counted, then by r²SCAN's own states, at +1, 0, −1, −2 and −3, (−1/−3) lies 0.28 eV below the conduction-band bottom."], "on_the_method": {"known_error": "This sort of defect wasn't checked systematically, but donors' levels deeper than 0.1 eV were 0.4 eV from measured ones on average, and anion vacancies' 0.6 eV; formation energies were 0.5 eV off for Schottky and Frenkel pairs, nearly all in halides, and a like calculation of neutral oxygen vacancies was 0.8 eV off."}}, "run_times": {"this_property": ["Our DFT code, r²SCAN single point, 2 runs (18 atoms): 7 s (48 k-points) and 13 s (196 k-points) on 4 vCPUs (AMD EPYC).", "Our DFT code, HSE06 single point with band energies (18 atoms, 32 k-points, bands at 2 k-points): 34 s on 16 vCPUs (Intel Xeon).", "Our DFT code, r²SCAN single point with band energies (18 atoms, 108 k-points, bands at 4 k-points): 12 s on 4 vCPUs (AMD EPYC).", "Our DFT code, r²SCAN DFPT Γ-point phonons, permittivity and Born charges with their ground state (18 atoms, 48 k-points, further k-points of its own for the field's response): 45 s on 16 vCPUs (AMD EPYC).", "pydefect, finite-size charge corrections, 25 runs: 2 to 3 s each on 4 vCPUs (AMD EPYC), summing to 63 s.", "Its runs, timed or not, include those on the perfect crystal, and any on an element, but not those behind its hull of competing phases."]}}